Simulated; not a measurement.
{"formula": "Co3Si", "space_group": "Fm-3m", "property": "magnetic moments under pressure", "method": {"name": "r²SCAN, from cells of slightly less and more volume with the shape and atoms relaxed, at 0 K", "program": "dft", "known_error": "In our tests of r²SCAN on three strongly magnetic metals, the net moment's fall with pressure was within 12% of the measured one in two of them, but three times too small in YFe₂, and in 29 crystals whose d ln m/d ln V was 1 or more, another meta-GGA found no magnetic order in half, and typically differed by a factor of two in the rest."}, "notes": ["The remaining notes are on the crystal's structure and ground state.", "r²SCAN can give a metal moments that are too large, or that the real one lacks, and can choose the wrong order."], "caution": "The crystal's structure or ground state is in some doubt; see the notes after the results.", "structure": {"cell": {"a": 5.543}, "sites": [["Co", "4a", 0, 0, 0], ["Co", "8c", 0.25, 0.25, 0.25], ["Si", "4b", 0.5, 0.5, 0.5]], "relaxed_in": "r²SCAN", "starting_structure": "a calculated one from the Alexandria database"}, "values": {"log_moment_slope_with_log_volume": 0.91, "hydrostatic_bulk_modulus_GPa": 225}, "ground_state": {"method": "r²SCAN", "program": "dft", "energy_above_hull_meV_per_atom": 0, "magnetic_order": "ferromagnetic"}, "notes_on_the_results": {"notes": ["With 2% less and more volume (steps of 0.02 in ln V), and the shape and atoms relaxed, in the same magnetic order, the pressure changes by +4.70 and −4.29 GPa, which is a bulk modulus of 225 GPa.", "The integral of the spin density's size, which is 1.25 μB per atom, changes by −1.84% when squeezed and by +1.81% when stretched, so d ln m/d ln V is 0.91. The net moment changes by −0.080 and +0.077 μB per formula unit.", "The remaining notes are on the crystal's structure and ground state.", "The crystal's relaxation moved far from the starting structure.", "The crystal's relaxation began in space group I4/mmm with 4 atoms in the primitive cell, and ended within 0.03 Å of the higher symmetry of space group Fm-3m."]}, "run_times": {"this_property": ["r²SCAN relaxation in a fixed cell, 3 runs (4 atoms, 17×17×17 k-mesh, spin-polarised, 1 step): 6 to 13 s each on 16 vCPUs (Intel Xeon), summing to 25 s."]}}